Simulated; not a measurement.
{"formula": "VRuIr2", "space_group": "P4/mmm", "property": "electric field gradients and quadrupole couplings", "method": {"name": "r²SCAN", "program": "dft", "known_error": "These runs use's own PAW data, which differ from the ground state's."}, "notes": ["The gradients are for atoms at rest. Vzz is the tensor's principal value of largest size. A coupling is the size of eQVzz/h, for the isotope's tabulated quadrupole moment Q (Stone, IAEA, INDC(NDS)-0833, 2021).", "Spin–orbit coupling is left out, which can move the gradients at and beside Ir. In our tests it moved some heavy elements' by next to nothing, and Bi's in Bi₂Se₃ by over half."], "caution": "Some of these results are doubtful; see the notes after them.", "values": {"sites": {"V": {"Vzz_1e21_V_per_m2": 0.2, "asymmetry": 0.0, "isotope": "51V", "quadrupole_coupling_size_MHz": 0.253, "highest_NQR_line_MHz": 0.054}, "Ru": {"Vzz_1e21_V_per_m2": -0.48, "asymmetry": 0.0, "isotope": "101Ru", "quadrupole_coupling_size_MHz": 5.37, "highest_NQR_line_MHz": 1.61}, "Ir": {"Vzz_1e21_V_per_m2": -3.43, "asymmetry": 0.61, "Vzz_axis": "at right angles to c", "isotope": "191Ir", "quadrupole_coupling_size_MHz": 67.8, "highest_NQR_line_MHz": 35.9}}}, "structure": {"cell": {"a": 3.798, "c": 3.795}, "sites": [["V", "1a", 0, 0, 0], ["Ru", "1c", 0.5, 0.5, 0], ["Ir", "2e", 0, 0.5, 0.5]], "relaxed_in": "r²SCAN", "starting_structure": "a calculated one from the Alexandria database"}, "ground_state": {"method": "r²SCAN", "program": "dft", "energy_above_hull_meV_per_atom": 2, "magnetic_order": "none"}, "notes_on_the_results": {"notes": ["By Löwdin's projections in the DFT code, Ir's d orbitals hold 7.87 electrons, and dxy + dx²−y² − (dxz + dyz)/2 − dz² is +0.05, with z along the axis of Vzz. These counts move charge from anions to cations, so they compare only between sites with like neighbours, and to about 0.03 electron. A positive imbalance makes Vzz more positive, but uneven p orbitals, which aren't counted, often outweigh it.", "The gradient at Ir is less sure than the known error says.", "At V and Ru, a coarser mesh of k-points may change the gradient by up to a quarter, or by 0.04 × 10²¹ V/m² where it is small."]}, "run_times": {"this_property": ["r²SCAN single point with electric field gradients (4 atoms, 17,640 k-points): 93 s on 4 vCPUs (Intel Xeon).", "r²SCAN single point with electric field gradients on a coarser k-mesh as a check (4 atoms, 6,750 k-points): 40 s on 4 vCPUs (Intel Xeon).", "r²SCAN single point (4 atoms, 3,920 k-points): 23 s on 4 vCPUs (AMD EPYC).", "Together these used 10 vCPU-minutes."]}}